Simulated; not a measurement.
{"formula": "CrMnFe", "space_group": "P3m1", "property": "plasma frequency and Fermi velocity", "method": {"name": "r²SCAN", "program": "The DFT code and BoltzTraP2 26.3.1", "known_error": "In our tests on 28 metals, its plasma frequencies missed the measured ones by 13% in the median and were mostly too high, most of all in the magnets Fe and FeSn, at 1.7 and 2.6 times the measured."}, "notes": ["BoltzTraP2 interpolated the bands from 642 irreducible k-points. The sums over the Fermi surface are at 300 K, without spin–orbit coupling. The plasma frequency is Drude's, unscreened. All electrons are taken to have one mean free path λ, which isn't calculated. Correlations that make electrons heavier are left out.", "These are the figures of the magnetic order that is given, and can change much with that order.", "The remaining notes are on the crystal's structure and ground state.", "r²SCAN puts the magnetic metals Cr, Fe and Co too low in energy beside many of their compounds, so one that has been made can seem unstable, most of all where that element is among its competing phases.", "r²SCAN can give a metal moments that are too large, or that the real one lacks, and can choose the wrong order.", "r²SCAN's large moments on Mn made several metals' volumes over 5% too large in our tests."], "values": {"plasma_frequency_eV": 4.41, "rms_fermi_velocity_1e5_m_per_s": 3.82, "resistivity_times_mean_free_path_1e-16_ohm_m2": 10.2, "lowest_plasma_frequency_eV": 3.85, "highest_plasma_frequency_eV": 5.35, "resistivity_times_mean_free_path_along_best_axis_1e-16_ohm_m2": 7.1, "resistivity_times_mean_free_path_along_worst_axis_1e-16_ohm_m2": 13.0, "spin_polarisation_of_current_percent": 28}, "structure": {"cell": {"a": 4.072, "c": 2.594}, "sites": [["Cr", "1a", 0, 0, 0], ["Mn", "1b", "1/3", "2/3", 0.3232], ["Fe", "1c", "2/3", "1/3", 0.7022]], "relaxed_in": "r²SCAN", "starting_structure": "a calculated one from the Alexandria database"}, "ground_state": {"method": "r²SCAN", "program": "dft", "energy_above_hull_meV_per_atom": 186, "magnetic_order": "ferrimagnetic"}, "notes_on_the_results": {"notes": ["The plasma frequency is 3.85 eV in the ab plane and 5.35 along c, with a root mean square of 4.41.", "The resistivity times λ is 13.0 × 10⁻¹⁶ Ω m² in the ab plane and 7.10 along c, with a harmonic mean of 10.2.", "The mean plasma frequency is 3.52 eV for the majority spin and 2.65 eV for the minority spin, which add in squares. In these sums the two spins have 0.33 and 0.30 states per eV and atom, with root-mean-square velocities of 4.22 and 3.32 × 10⁵ m/s. With one relaxation time, the current's spin polarisation is 28%, in favour of the majority spin."]}, "run_times": {"this_property": ["r²SCAN single point with band energies (3 atoms, 6,400 k-points, bands at 202 k-points, spin-polarised): 79 s on 4 vCPUs (Intel Xeon).", "r²SCAN single point with band energies, 2 runs (3 atoms, 6,400 k-points, spin-polarised): 25 s (bands at 320 k-points) and 31 s (bands at 642 k-points) on 16 vCPUs (Intel Xeon).", "BoltzTraP2, band interpolation and Boltzmann transport, 2 runs (3 atoms, 8 bands): 6 s (202 irreducible k-points) and 10 s (642 irreducible k-points) on 4 vCPUs (AMD EPYC).", "Together these used 21 vCPU-minutes."]}}